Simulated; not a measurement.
{"formula": "Nb3Mn8Ir", "space_group": "P3m1", "property": "magnetic ground state among collinear orders", "method": {"name": "r²SCAN", "program": "dft", "known_error": "On metals of V to Ni other than oxides and halides in our tests, it told rightly whether a magnet has a net moment or is an antiferromagnet in 82 of 96, made strong magnets' net moments 14% too large on average, and gave moments to 13 of 22 that have no magnetic order. Its competing phases and elements may have used any of our builds. Put on one zero, their energies agreed within 0.13 meV per atom in nine of ten, but about one magnetic run in fifty ended in another state."}, "notes": ["The moments are spins alone, and a site's is that within a sphere whose radius is about 0.4 of its atom's shortest bond.", "A label such as Nb1 counts that element's sites, in the structure's order.", "The values with spin–orbit coupling rest on a further run, with no atom moved and the spins started along c. All the others leave it out.", "Plain r²SCAN's moments in the antiferromagnetic metals that we tested were about right where the measured ones are large, but 1 to 2 μB too high where those are about 2 μB or less. Plain r²SCAN also gives moments, small or large, to many metals that have no magnetic order.", "r²SCAN's large moments on Mn made several metals' volumes over 5% too large in our tests."], "caution": "Some of these results are doubtful; see the notes after them.", "structure": {"cell": {"a": 4.988, "c": 7.952}, "sites": [["Nb", "1a", 0, 0, 0], ["Nb", "1a", 0, 0, 0.3598], ["Nb", "1b", "1/3", "2/3", 0.5118], ["Mn", "1c", "2/3", "1/3", 0.434], ["Mn", "1c", "2/3", "1/3", 0.9346], ["Mn", "3d", 0.4941, 0.5059, 0.183], ["Mn", "3d", 0.839, 0.161, 0.6871], ["Ir", "1b", "1/3", "2/3", 0.8697]], "relaxed_in": "r²SCAN", "starting_structure": "a calculated one from the Alexandria database"}, "values": {"magnetic_order": "antiferromagnetic", "kind_of_order_is_decided_in_this_method": true, "net_moment_μB_per_formula_unit": 0.0, "site_moments_μB": {"Nb1": [0.23, -0.23], "Nb2": [0.05, -0.05], "Nb3": [0.18, -0.18], "Mn1": [2.89, -2.89], "Mn2": [2.98, -2.98], "Mn3": [3.0, -3.0, 2.97, -2.97], "Mn4": [3.07, -3.07], "Ir": [0.04, -0.04]}, "with_spin_orbit": {"sizes_of_spin_moments_μB": {"Nb": {"from": 0.04, "to": 0.22}, "Mn": {"from": 2.89, "to": 3.06}}}, "without_it_on_the_same_k_points": {"sizes_of_spin_moments_μB": {"Nb": {"from": 0.05, "to": 0.23}, "Mn": {"from": 2.89, "to": 3.08}}}, "list_of_orders": [{"order": "the ground state's order (spins opposed in 2/3 of the Mn3–Mn3 pairs at 2.41 Å, all of the Mn2–Mn4 pairs at 2.47 Å, all of the Mn2–Mn3 pairs at 2.47 Å and all of the Mn1–Mn3 pairs at 2.49 Å)", "energy_meV_per_magnetic_atom": -193}, {"order": "spins opposed in none of the Mn3–Mn3 pairs at 2.41 Å, all of the Mn2–Mn4 pairs at 2.47 Å, all of the Mn2–Mn3 pairs at 2.47 Å and all of the Mn1–Mn3 pairs at 2.49 Å", "energy_meV_per_magnetic_atom": -104}, {"order": "spins opposed in none of the Mn3–Mn3 pairs at 2.41 Å, all of the Mn2–Mn4 pairs at 2.47 Å, none of the Mn2–Mn3 pairs at 2.47 Å and none of the Mn1–Mn3 pairs at 2.49 Å", "energy_meV_per_magnetic_atom": -48}, {"order": "spins opposed in none of the Mn3–Mn3 pairs at 2.41 Å, none of the Mn2–Mn4 pairs at 2.47 Å, none of the Mn2–Mn3 pairs at 2.47 Å and all of the Mn1–Mn3 pairs at 2.49 Å", "energy_meV_per_magnetic_atom": 0}]}, "ground_state": {"method": "r²SCAN", "program": "dft", "energy_above_hull_meV_per_atom": 68}, "notes_on_the_results": {"notes": ["By their coarse meshes of k-points, the list's energies can be several meV off.", "Spins are opposed in 2/3 of the Mn3–Mn3 pairs at 2.41 Å and in 2/3 of the Mn4–Mn4 pairs at 2.41 Å.", "This is the lowest state found from 71 collinear starts. The list's distances and energies, per Mn, are from rougher runs with fewer k-points, on one structure close to the final one. With the two compared states relaxed and with the full k-points, this state lies 120 meV per Mn below the state that parallel spins led to. Some spins of a parallel start turned over by themselves, so there is no relaxed parallel state to compare with. The list leaves out further states, from −47 up.", "By our own fit to the orders' energies, the couplings compete. So a non-collinear order, which this search leaves out, may be lower.", "In its magnetic order, a distortion strains the crystal by up to 1.2% and shifts atoms by up to 0.08 Å, which is averaged out in the structure that is given."]}}